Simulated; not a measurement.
{"formula": "BaSi7N10", "space_group": "Pc", "property": "point defect", "of": {"defect": "La on Ba's site"}, "method": {"name": "r²SCAN supercell at one k-point, searched from several starting structures in PBEsol, relaxed in VASP, given its energies by single points in our DFT code, corrected for its size, and set against HSE06's band edges", "program": "VASP 6.6.1 for the supercells' structures, with our DFT code for their energies, our DFT code for the band edges and the permittivity, and pydefect 0.10.1 for the correction", "known_error": "Twenty donors' levels were 0.15 eV from measured ones on average, but the seven deeper than 0.1 eV were 0.4 off and the worst 1.4; formation energies were 0.5 eV off for Schottky and Frenkel pairs, nearly all in halides, and a like calculation of neutral oxygen vacancies was 0.8 eV off. All those tests but the oxygen vacancies' had VASP's energies for the supercells, and not our DFT code's. The cells weren't relaxed again in our DFT code, which would usually change the energies only slightly."}, "notes": ["Charges from +1 to −3 were calculated, in a supercell of 72 atoms whose images lie 9.6 Å apart. There, at one mean-value k-point, away from Γ, VASP relaxed 19 defect structures with PBEsol, and then, with r²SCAN, the best at each charge that the defect held. A relaxation stops, often at its first step in the second functional, once it is predicted to gain under 4 meV more in the first or 8 meV in the second, and that gain is counted. One that runs out of steps may have up to 50 meV left. The size correction (after Kumagai and Oba) uses a static permittivity of 10.6 to 13.8 by axis.", "Where La has a partly filled d or f shell, its levels are less sure, since r²SCAN misplaces such a shell.", "This La has its usual valence at a charge of +1, so at −2 and −3 the last electrons may be trapped on the host's atoms beside it. Only the nearest neighbours are listed, so longer bonds may be left out. HSE06 often makes so wide a gap too narrow, by a few tenths of an eV or, in the widest, by over 2 eV, so levels may lie further from one edge or both than is given, and one just inside the true gap may be missed. The edges' error also passes into the formation energies of charged states, and of those with a shallow or localised carrier.", "The remaining notes are on the crystal's structure and ground state.", "The gap in r²SCAN is typically 20 to 30% too narrow, by our tests."], "caution": "Some of these results are doubtful; see the notes after them.", "structure": {"cell": {"a": 6.873, "b": 6.718, "c": 9.626, "beta": 106.22}, "sites": [["Ba", "2a", 0.0003, 0.0947, 0.0009], ["Si", "2a", 0.1103, 0.3759, 0.3648], ["Si", "2a", 0.2932, 0.3655, 0.6798], ["Si", "2a", 0.4202, 0.0269, 0.3442], ["Si", "2a", 0.476, 0.3713, 0.9851], ["Si", "2a", 0.603, 0.0276, 0.6563], ["Si", "2a", 0.6635, 0.3814, 0.2888], ["Si", "2a", 0.8508, 0.3939, 0.5996], ["N", "2a", 0.0718, 0.3885, 0.5407], ["N", "2a", 0.2154, 0.159, 0.3417], ["N", "2a", 0.2559, 0.4156, 0.8487], ["N", "2a", 0.3913, 0.1324, 0.6963], ["N", "2a", 0.4616, 0.4629, 0.1487], ["N", "2a", 0.5137, 0.1171, 0.0003], ["N", "2a", 0.6379, 0.1307, 0.307], ["N", "2a", 0.6744, 0.4996, 0.9486], ["N", "2a", 0.8009, 0.1678, 0.6546], ["N", "2a", 0.881, 0.4223, 0.2352]], "relaxed_in": "r²SCAN", "starting_structure": "a calculated one from the Materials Project"}, "values": {"host_band_gap_eV": 5.27, "stable_charges": [1, 0], "further_charges_may_be_stable": true, "transition_levels": [{"charges": "+1/0", "above_valence_band_eV": null, "below_conduction_band_eV": null}], "formation_energy_with_fermi_level_at_valence_band_top_eV": {"+1": -1.8, "0": null}, "formation_energy_with_fermi_level_in_mid_gap_eV": 0.83, "growth_for_these_energies": {"favours_the_defect": "most", "chemical_potentials_from_elements_at_0_K_eV": {"La": -2.22, "Ba": -1.83}, "in_equilibrium_with": ["solid Si₃N₄ from the Materials Project", "solid BaSi₆N₈ from the Materials Project", "solid LaSi₃N₅ from the Materials Project"]}, "unpaired_electrons": {"+1": 0, "0": 1}}, "ground_state": {"method": "r²SCAN", "program": "our DFT code", "energy_above_hull_meV_per_atom": 0, "magnetic_order": "none"}, "notes_on_the_results": {"notes": ["Aligned by the mean electrostatic potential, HSE06's valence-band top lies 0.64 eV below r²SCAN's, and its conduction-band bottom 0.17 eV above r²SCAN's, whose gap is 4.46 eV with the supercell's settings. Unless it is said below, a deep level stays put while those edges move, so its depth changes by that edge's shift.", "The formation energies and levels are from single points in our DFT code with r²SCAN, at the same k-point, on the structures that VASP relaxed: the perfect cell's and the defect's at charges of +1, 0, −1, −2 and −3. The elements' energies are our DFT code's too, as the chemical potentials are. The structures, the spins, the orbitals that decide which states count and the relaxation that follows a capture are VASP's. So are r²SCAN's own gap and band edges above.", "At a charge of +1, it has 7 N at 2.49 to 3.50 Å, where Ba had 12 N at 2.88 to 3.51 Å (of which 5 N are now 3.61 to 3.96 Å away), and lies 0.6 Å off the site. At a charge of 0, with one unpaired electron and 73% of the atoms' spin on one La, it has 7 N at 2.59 to 3.36 Å and 1 Si at 3.06 Å, where Ba had 12 N at 2.88 to 3.51 Å (of which 5 N are now 3.58 to 4.03 Å away), and lies 0.6 Å off the site. At a charge of −1, it has 7 N at 2.56 to 3.40 Å and 1 Si at 2.91 Å, where Ba had 12 N at 2.88 to 3.51 Å (of which 5 N are now 3.64 to 4.08 Å away), and lies 0.7 Å off the site. At a charge of −2, with one unpaired electron and 66% of the atoms' spin on one La, it has 8 N at 2.46 to 3.58 Å, where Ba had 12 N at 2.88 to 3.51 Å (of which 4 N are now 3.56 to 4.06 Å away), and lies 0.7 Å off the site. At a charge of −3, it has 7 N at 2.46 to 3.59 Å and 1 Si at 2.93 Å, where Ba had 12 N at 2.88 to 3.51 Å (of which 5 N are now 3.61 to 4.11 Å away), and lies 0.8 Å off the site.", "The following capture's numbers are only for information, and aren't settled, since the energy of one of its two charges isn't. At a charge of 0 the defect can capture a hole from the valence-band top, which frees 4.10 eV. The atoms then move, by 7.3 amu^½ Å in mass-weighted distance, and give 1.00 eV to phonons, so the emission peaks at 3.10 eV. Of that relaxation, 0.30 eV is the correction for the cell's size, mostly for the ions' polarisation beyond it. The motion and its forces are only those within the cell. By the forces that set off that motion, the phonons' mean energy is 70 meV, and so the Huang–Rhys factor is 14. That makes the band 0.62 eV wide at half its height in the cold, and 0.67 eV at 300 K. The two states' parabolas cross 2.4 eV up, which is the classical barrier to capture without light. Any error in HSE06's gap passes into these energies.", "At a charge of 0 the electron settles on La, whose empty 4f levels r²SCAN puts too low, so that charge's energy and levels aren't settled. At a charge of −2 the electron settles on La, whose empty 4f levels r²SCAN puts too low, so that charge's energy and levels aren't settled. Whether a charge more negative than 0 is stable isn't known, since that turns on an energy that this method can't give.", "These numbers aren't settled, and are only for information. With the Fermi level at the valence-band top, the formation energy came out at 2.30 eV at a charge of 0, 6.83 eV at −1, 11.49 eV at −2 and 16.26 eV at −3. Counted from the valence-band top, the runs put the level (+1/0) at 4.10 eV, the level (0/−1) at 4.54 eV, the level (−1/−2) at 4.66 eV and the level (−2/−3) at 4.77 eV.", "N₂ is taken as no richer than at 1000 K and 1 bar, and all else is at 0 K. With the Fermi level less than 1.80 eV above the valence-band top its energy is below zero, so it would form until it had pushed the Fermi level back.", "Since r²SCAN puts La's 4f levels too low, the charge of 0 may not be stable at all."]}, "run_times": {"this_property": ["Our DFT code, r²SCAN single point, 7 runs: from 26 s (36 atoms, 24 k-points) to 86 s (72 atoms, 1 k-point, spin-polarised) on 4 vCPUs, summing to 5.7 min.", "Our DFT code, HSE06 single point with band energies (36 atoms, 12 k-points, bands at 1 k-point): 98 s on 16 vCPUs (AMD EPYC).", "Our DFT code, r²SCAN single point with band energies (36 atoms, 48 k-points, bands at 4 k-points): 15 s on 16 vCPUs (AMD EPYC).", "Our DFT code, r²SCAN DFPT Γ-point phonons, permittivity and Born charges with their ground state (36 atoms, 24 k-points, further k-points of its own for the field's response): 1.8 min on 16 vCPUs (AMD EPYC).", "pydefect, finite-size charge corrections, 22 runs: 2 to 3 s each on 4 vCPUs, summing to 54 s.", "Its runs, timed or not, include those on the perfect crystal, and any on an element, but not those behind its hull of competing phases."]}}